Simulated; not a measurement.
{"formula": "CaAcMg2", "space_group": "Fm-3m", "property": "relaxed structure and formation energy", "method": {"name": "r²SCAN", "program": "dft", "known_error": "On alloys and other crystals with few anions or none in our tests, it missed measured formation enthalpies by 0.05 eV per atom and volumes by 1.5% on average."}, "notes": ["A learned potential took the relaxation's first steps, and DFT finished it. No distortion of lower symmetry was looked for, except any that an order of spins or orbitals brings, so the crystal may be unstable against one.", "The values with spin–orbit coupling rest on a further run, with no atom moved. All the others leave it out.", "The hull is built from a list of measured and predicted phases of these elements, in the same method. Most of those were relaxed by a learned potential and then loosely by DFT, which in a few left the potential's cell as it was.", "The states at the Fermi level are averaged over about 0.1 eV.", "The formation energy is relative to fcc Ca, fcc Ac and hcp Mg.", "Our list of phases has no other structure of this formula, so none was compared.", "The relaxed crystal is itself among the listed phases, one from the Materials Project.", "Actinium has no stable isotope, so this crystal is radioactive."], "values": {"formation_energy_eV_per_atom": -0.104, "energy_above_hull_meV_per_atom": 4, "cohesive_energy_eV_per_atom": 2.36, "band_gap_eV": 0.0, "states_at_fermi_level_per_eV_per_atom": 0.95, "unenhanced_sommerfeld_coefficient_mJ_per_K2_per_mol_of_atoms": 2.25, "density_g_per_cm3": 3.9, "volume_Å3_per_atom": 33.6, "magnetic_order": "none", "formation_energy_with_spin_orbit_eV_per_atom": -0.106, "band_gap_with_spin_orbit_eV": 0.0, "states_at_fermi_level_with_spin_orbit_per_eV_per_atom": 0.99, "dimensions_of_bonding": 3, "is_polar": false, "nearest_neighbours_Å": {"Ac–Mg": 3.52, "Ca–Mg": 3.52}, "neighbours": {"Ca": "8 Mg at 3.52 Å and 6 Ac at 4.07 Å", "Ac": "8 Mg at 3.52 Å and 6 Ca at 4.07 Å", "Mg": "4 Ac at 3.52 Å and 4 Ca at 3.52 Å"}, "lowest_mixture_of_other_formulas": [{"formula": "AcMg2", "space_group": "Fd-3m", "share_of_atoms": 0.75, "formation_energy_eV_per_atom": -0.144, "structure_is_by_analogy": true}, {"formula": "Ca", "share_of_atoms": 0.25}], "energy_above_that_mixture_meV_per_atom": 4}, "structure": {"cell": {"a": 8.131}, "sites": [["Ca", "4a", 0, 0, 0], ["Ac", "4b", 0.5, 0.5, 0.5], ["Mg", "8c", 0.25, 0.25, 0.25]], "relaxed_in": "r²SCAN", "before_relaxation": {"source": "a calculated one from the Materials Project", "space_group": "Fm-3m", "cell": {"a": 8.119}, "sites": [["Ca", "4a", 0, 0, 0], ["Ac", "4b", 0.5, 0.5, 0.5], ["Mg", "8c", 0.25, 0.25, 0.25]]}}, "notes_on_the_results": {"notes": ["No moments survive from a start with parallel spins."]}, "run_times": {"relaxation_and_ground_state": ["The learned potential PET-MAD, first guess at the structure, which DFT may not use (4 atoms): 8 s on 4 vCPUs (AMD EPYC).", "r²SCAN single point, 3 runs (4 atoms): from 3 s (6×6×6 k-mesh, light settings) to 9 s (4×4×4 k-mesh, spin-polarised) on 4 vCPUs (Intel Xeon), summing to 18 s.", "r²SCAN relaxation, 2 runs (4 atoms, 4 steps): 11 s (7×7×7 k-mesh) and 40 s (12×12×12 k-mesh) on 4 vCPUs (Intel Xeon).", "r²SCAN single point with band energies (4 atoms, 7×7×7 k-mesh, bands at 72 k-points): 9 s on 4 vCPUs (Intel Xeon).", "r²SCAN single point with density of states (4 atoms, 1,024 k-points): 14 s on 4 vCPUs (Intel Xeon).", "r²SCAN+SOC single point with density of states (4 atoms, 1,024 k-points): 20 s on 16 vCPUs (Intel Xeon).", "Together these used 12 vCPU-minutes."]}}